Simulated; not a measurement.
{"formula": "Ca5Rh3", "space_group": "P6_3/mcm", "property": "Bader charges", "method": {"name": "r²SCAN, with Bader's analysis of the density", "program": "our DFT code", "known_error": "In our tests on over 100 crystals, our DFT code's and VASP's mean charges of an element differed by 0.01 e in the median, and by about 0.3 e at most, in perchlorates, where our DFT code's match a calculation with all the electrons."}, "notes": ["A Bader charge is not an oxidation state: in a salt it's usually smaller, and in an alloy it also counts how the atoms share the space.", "Our own script averages the atoms' charges, and gives any maximum of the density on a bond between two like atoms of a non-metal or metalloid to those atoms.", "Electrons between the atoms, as in an electride, count as an atom's unless the density has a maximum there."], "structure": {"cell": {"a": 8.389, "c": 6.277}, "sites": [["Ca", "4d", "1/3", "2/3", 0], ["Ca", "6g", 0.2634, 0, 0.25], ["Rh", "6g", 0.6044, 0, 0.25]], "relaxed_in": "r²SCAN", "starting_structure": "a calculated one from the Open Quantum Materials Database"}, "values": {"mean_charges_e": {"Ca": 1.23, "Rh": -2.05}, "mean_basin_volumes_Å3": {"Ca": 15.3, "Rh": 38.3}}, "ground_state": {"method": "r²SCAN", "program": "our DFT code", "energy_above_hull_meV_per_atom": 62, "magnetic_order": "none"}, "run_times": {"this_property": ["Our DFT code, r²SCAN single point with Bader charges (16 atoms, 288 k-points): 46 s on 4 vCPUs (Intel Xeon)."]}}